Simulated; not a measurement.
{"formula": "Ca3MnN4", "space_group": "Pnma", "property": "phonon spectrum", "method": {"name": "harmonic phonons by finite displacements in r²SCAN", "program": "Our DFT code for the forces and phonopy 4.13 for the interpolation, with our own scripts for the force constants and sums", "known_error": "In our tests of r²SCAN, 11 of 136 crystals with a measured structure had an imaginary mode, and in 7 crystals whose lowest mode was at 20i to 73i cm⁻¹, VASP's lay within 9 cm⁻¹ of it."}, "notes": ["The electrons are smeared by 0.15 eV, which weakens any anomaly that comes from the Fermi surface.", "The zone's boundary is listed only where a wave doubles the cell.", "r²SCAN can invent an imaginary mode in a magnetic metal: in our test it gave a stable ferromagnet (hcp Co) a large one, in two programs.", "The k-points can move a metal's low modes far: in our tests a denser mesh raised one by half in one metal, and made a large imaginary one real in another.", "The spectrum is that of this magnetic state, and weak moments that the real metal lacks could hide an instability.", "A negative frequency is an imaginary one.", "Wavevectors q are in the reciprocal axes of the conventional cell.", "The remaining notes are on the crystal's structure and ground state.", "r²SCAN can give a metal moments that are too large, or that the real one lacks, and can choose the wrong order."], "caution": "Some of these results are doubtful; see the notes after them.", "values": {"has_imaginary_modes": null, "highest_frequency_cm-1": 848, "optical_frequencies_at_gamma_cm-1": [34, 68, 94, 111, 112, 113, 136, 148, 152, 153, 155, 157, 163, 167, 172, 176, 179, 180, 187, 189, 192, 192, 193, 194, 196, 200, 204, 209, 212, 212, 215, 220, 220, 228, 228, 231, 232, 235, 241, 241, 250, 250, 251, 252, 255, 257, 261, 264, 268, 271, 292, 294, 299, 302, 308, 308, 318, 379, 389, 391, 391, 399, 411, 418, 428, 428, 439, 440, 455, 456, 459, 464, 479, 481, 488, 497, 505, 635, 640, 643, 695, 724, 734, 736, 763, 768, 776, 786, 790, 796, 798, 810, 848], "frequencies_at_zone_boundary_cm-1": {"q = (1/2, 0, 1/2)": [17, 17, 100, 100, 114, 114, 117, 117, 133, 133, 140, 140, 154, 154, 167, 167, 167, 167, 172, 172, 183, 183, 184, 184, 195, 195, 196, 196, 204, 204, 205, 205, 207, 207, 215, 215, 224, 224, 229, 229, 241, 241, 247, 247, 260, 260, 263, 263, 264, 264, 275, 275, 291, 291, 293, 293, 302, 302, 303, 303, 379, 379, 397, 397, 414, 414, 421, 421, 432, 432, 434, 434, 463, 463, 467, 467, 476, 476, 489, 489, 647, 647, 691, 691, 737, 737, 738, 738, 744, 744, 796, 796, 798, 798, 833, 833], "q = (0, 0, 1/2)": [32, 32, 61, 61, 108, 108, 112, 112, 120, 120, 146, 146, 150, 150, 159, 159, 162, 162, 174, 174, 178, 178, 182, 182, 191, 191, 198, 198, 201, 201, 213, 213, 216, 216, 217, 217, 223, 223, 224, 224, 231, 231, 238, 238, 258, 258, 272, 272, 275, 275, 277, 277, 286, 286, 288, 288, 303, 303, 308, 308, 383, 383, 395, 395, 406, 406, 418, 418, 432, 432, 440, 440, 455, 455, 468, 468, 488, 488, 500, 500, 635, 635, 676, 676, 734, 734, 735, 735, 774, 774, 790, 790, 799, 799, 829, 829], "q = (1/2, 0, 0)": [41, 41, 81, 81, 85, 85, 124, 124, 142, 142, 149, 149, 159, 159, 165, 165, 171, 171, 176, 176, 180, 180, 185, 185, 191, 191, 200, 200, 205, 205, 207, 207, 208, 208, 219, 219, 219, 219, 235, 235, 242, 242, 244, 244, 248, 248, 263, 263, 265, 265, 268, 268, 279, 279, 295, 295, 296, 296, 315, 315, 376, 376, 392, 392, 412, 412, 422, 422, 435, 435, 439, 439, 463, 463, 471, 471, 480, 480, 494, 494, 635, 635, 702, 702, 720, 720, 737, 737, 765, 765, 791, 791, 798, 798, 835, 835], "q = (0, 1/2, 1/2)": [47, 47, 77, 77, 86, 86, 122, 122, 131, 131, 146, 146, 157, 157, 159, 159, 160, 160, 173, 173, 176, 176, 180, 180, 187, 187, 194, 194, 201, 201, 205, 205, 211, 211, 224, 224, 231, 231, 232, 232, 234, 234, 234, 234, 254, 254, 262, 262, 263, 263, 270, 270, 280, 280, 296, 296, 308, 308, 311, 311, 388, 388, 388, 388, 418, 418, 418, 418, 431, 431, 436, 436, 460, 460, 470, 470, 471, 471, 504, 504, 665, 665, 687, 687, 710, 710, 732, 732, 768, 768, 775, 775, 818, 818, 827, 827], "q = (0, 1/2, 0)": [73, 73, 80, 80, 96, 96, 110, 110, 128, 128, 135, 135, 151, 151, 154, 154, 162, 162, 180, 180, 184, 184, 184, 184, 190, 190, 197, 197, 202, 202, 211, 211, 212, 212, 219, 219, 222, 222, 224, 224, 231, 231, 240, 240, 241, 241, 247, 247, 272, 272, 276, 276, 282, 282, 297, 297, 300, 300, 304, 304, 385, 385, 396, 396, 423, 423, 425, 425, 432, 432, 439, 439, 449, 449, 470, 470, 492, 492, 498, 498, 642, 642, 694, 694, 713, 713, 744, 744, 768, 768, 779, 779, 801, 801, 837, 837], "q = (1/2, 1/2, 1/2)": [73, 73, 73, 73, 110, 110, 110, 110, 138, 138, 138, 138, 158, 158, 158, 158, 168, 168, 168, 168, 182, 182, 182, 182, 204, 204, 204, 204, 211, 211, 211, 211, 216, 216, 216, 216, 229, 229, 229, 229, 243, 243, 243, 243, 253, 253, 253, 253, 264, 264, 264, 264, 286, 286, 286, 286, 311, 311, 311, 311, 386, 386, 386, 386, 409, 409, 409, 409, 441, 441, 441, 441, 460, 460, 460, 460, 484, 484, 484, 484, 681, 681, 681, 681, 728, 728, 728, 728, 760, 760, 760, 760, 826, 826, 826, 826], "q = (1/2, 1/2, 0)": [79, 79, 79, 79, 113, 113, 113, 113, 134, 134, 134, 134, 159, 159, 159, 159, 172, 172, 172, 172, 189, 189, 189, 189, 195, 195, 195, 195, 210, 210, 210, 210, 217, 217, 217, 217, 230, 230, 230, 230, 235, 235, 235, 235, 247, 247, 247, 247, 266, 266, 266, 266, 285, 285, 285, 285, 306, 306, 306, 306, 389, 389, 389, 389, 410, 410, 410, 410, 438, 438, 438, 438, 467, 467, 467, 467, 488, 488, 488, 488, 684, 684, 684, 684, 725, 725, 725, 725, 763, 763, 763, 763, 826, 826, 826, 826]}, "dispersion_cm-1": {"(ζ, 0, 0)": {"ζ = 0": [0, 0, 0, 34, 68, 94, 111, 111, 113, 136, 148, 152, 153, 155, 157, 163, 167, "…", 790, 796, 798, 810, 848], "ζ = 1/4*": [31, 36, 40, 64, 88, 104, 105, 117, 128, 136, 141, 146, 148, 159, 164, "…", 790, 792, 806, 817, 845], "ζ = 1/2": [41, 41, 81, 81, 85, 85, 124, 124, 142, 142, 149, 149, 159, 159, 165, 165, 171, 171, 176, 176, 179, 179, 185, 185, 191, 191, 200, 200, 205, 205, "…", 737, 737, 765, 765, 791, 791, 798, 798, 835, 835]}, "(0, ζ, 0)": {"ζ = 0": [0, 0, 0, 34, 68, 94, 111, 111, 113, 136, 148, 152, 153, 155, 157, 163, 167, "…", 790, 796, 798, 810, 848], "ζ = 1/24*": [-4, 5, 10, 37, 68, 95, 111, 112, 113, 136, 148, 151, 153, 155, 157, "…", 790, 796, 798, 811, 848], "ζ = 1/4*": [34, 36, 58, 72, 85, 100, 104, 109, 119, 129, 146, 148, 153, 153, 156, "…", 785, 798, 801, 823, 845], "ζ = 1/2": [73, 73, 80, 80, 96, 96, 110, 110, 128, 128, 135, 135, 151, 151, 154, 154, 162, 162, 180, 180, 184, 184, 184, 184, 190, 190, 197, 197, 202, 202, "…", 744, 744, 768, 768, 779, 779, 801, 801, 837, 837]}, "(0, 0, ζ)": {"ζ = 0": [0, 0, 0, 34, 68, 94, 111, 111, 113, 136, 148, 152, 153, 155, 157, 163, 167, "…", 790, 796, 798, 810, 848], "ζ = 1/6": [-11, 23, 43, 51, 62, 94, 98, 114, 130, 138, 146, 152, 153, 154, 156, "…", 791, 797, 804, 809, 846], "ζ = 1/4*": [5, 34, 55, 63, 64, 87, 102, 114, 139, 140, 141, 151, 151, 151, 157, "…", 793, 797, 807, 811, 842], "ζ = 1/2": [32, 32, 61, 61, 108, 108, 112, 112, 120, 120, 146, 146, 150, 150, 159, 159, 162, 162, 174, 174, 178, 178, 182, 182, 191, 191, 198, 198, 201, 201, "…", 735, 735, 774, 774, 790, 790, 799, 799, 829, 829]}}, "density_of_states": {"bin_width_cm-1": 50, "percent_of_modes": [1, 4, 8, 16, 18, 12, 4, 4, 8, 8, 1, 0, 1, 3, 4, 5, 4], "percent_imaginary": "<0.1"}, "mean_frequency_cm-1": null, "zero_point_energy_meV_per_atom": null, "vibrational_entropy_J_per_K_mol_atoms": null, "isochoric_heat_capacity_J_per_K_mol_atoms": null}, "structure": {"cell": {"a": 7.02, "b": 8.268, "c": 7.37}, "sites": [["Ca", "4c", 0.1461, 0.25, 0.0547], ["Ca", "8d", 0.0572, 0.5436, 0.2825], ["Mn", "4c", 0.2154, 0.25, 0.509], ["N", "4c", 0.192, 0.25, 0.7449], ["N", "4c", 0.4921, 0.25, 0.0861], ["N", "8d", 0.1685, 0.5747, 0.953]], "relaxed_in": "r²SCAN", "starting_structure": "a calculated one from the Alexandria database"}, "ground_state": {"method": "r²SCAN", "program": "our DFT code", "energy_above_hull_meV_per_atom": 31, "magnetic_order": "ferromagnetic"}, "notes_on_the_results": {"notes": ["The force constants are from frozen waves at 8 distinct wavevectors, on a superlattice that is at least 14 Å across. The softest waves were calculated again with more k-points. One more wave was calculated, where the interpolation was imaginary.", "It isn't settled whether any mode is imaginary. The lowest calculated mode is 11i cm⁻¹ at q = (0, 0, 1/6). That mode's stiffness is within the calculation's noise of zero. It has 65% of its kinetic energy on Ca, 23% on N and 13% on Mn, and moves the atoms mostly along b. Ca moves furthest.", "The sums over the modes don't count as values, since they need every mode to be real, which is in doubt. With every imaginary mode taken as a real one of the same size, the sums over the zone give a mean frequency of 342 cm⁻¹, a zero-point energy of 63.5 meV per atom, and at 298 K an entropy of 20.6 and a heat capacity of 19.5 J/(K·mol of atoms). The lowest gap in the spectrum runs from 318 to 375 cm⁻¹.", "The forces are those of its calculated ferromagnetic order at 0 K.", "The dispersion's lines are in the reciprocal axes of the conventional cell, and run from Γ up to the wave that doubles the primitive cell. A point with * is interpolated, which is least sure for the lowest branches, and can make a real mode imaginary. Here the interpolation may well make the lowest modes too soft. Only the lowest and the highest modes are listed, and … stands for the rest.", "The remaining notes are on the crystal's structure and ground state.", "Without a U, r²SCAN may turn an insulating nitride with moments into a metal: in our tests HSE06 opened a gap of over 0.3 eV in 12 of 40 such metals."]}, "run_times": {"this_property": ["Our DFT code, r²SCAN single point, 163 runs (spin-polarised): from 42 s (32 atoms, 128 k-points) to 9.3 min (64 atoms, 144 k-points) on 16 vCPUs (AMD EPYC), summing to 10 h.", "Our DFT code, r²SCAN single point, 14 runs (192 atoms, 24 k-points, spin-polarised): 8.2 to 10 min each on 32 vCPUs (AMD EPYC), summing to 2.1 h.", "phonopy, phonon spectrum and thermal properties from given force constants (32 atoms): 3 s on 4 vCPUs (AMD EPYC).", "phonopy, phonon density of states from given force constants (32 atoms): 2 s on 4 vCPUs (AMD EPYC).", "phonopy, phonon dispersion from given force constants (32 atoms): 2 s on 4 vCPUs (AMD EPYC).", "Together these used 232 vCPU-hours."]}}